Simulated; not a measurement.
{"formula": "LaPdBi2", "space_group": "P4/nmm", "property": "plasma frequency and Fermi velocity", "method": {"name": "r²SCAN+rVV10", "program": "The DFT code and BoltzTraP2 26.3.1", "known_error": "In our tests on 28 metals, its plasma frequencies missed the measured ones by 13% in the median and were mostly too high, most of all in the magnets Fe and FeSn, at 1.7 and 2.6 times the measured."}, "notes": ["BoltzTraP2 interpolated the bands from 1560 irreducible k-points. The sums over the Fermi surface are at 300 K, without spin–orbit coupling. The plasma frequency is Drude's, unscreened. All electrons are taken to have one mean free path λ, which isn't calculated. Correlations that make electrons heavier are left out."], "structure": {"origin_choice": 2, "cell": {"a": 4.667, "c": 9.945}, "sites": [["La", "2c", 0.25, 0.25, 0.2356], ["Pd", "2a", 0.75, 0.25, 0], ["Bi", "2b", 0.75, 0.25, 0.5], ["Bi", "2c", 0.25, 0.25, 0.8461]], "relaxed_in": "r²SCAN+rVV10", "starting_structure": "a calculated one from the Alexandria database"}, "values": {"plasma_frequency_eV": 4.04, "rms_fermi_velocity_1e5_m_per_s": 5.17, "resistivity_times_mean_free_path_1e-16_ohm_m2": 17.6, "lowest_plasma_frequency_eV": 2.52, "highest_plasma_frequency_eV": 4.61, "resistivity_times_mean_free_path_along_best_axis_1e-16_ohm_m2": 13.7, "resistivity_times_mean_free_path_along_worst_axis_1e-16_ohm_m2": 41.3}, "ground_state": {"method": "r²SCAN+rVV10", "program": "dft", "energy_above_hull_meV_per_atom": 4, "magnetic_order": "none"}, "notes_on_the_results": {"notes": ["The plasma frequency is 4.61 eV in the ab plane and 2.52 along c, with a root mean square of 4.04. On their own k-mesh, these sums have 0.63 states per eV and atom at the Fermi level.", "The resistivity times λ is 13.7 × 10⁻¹⁶ Ω m² in the ab plane and 41.3 along c, with a harmonic mean of 17.6."]}, "run_times": {"this_property": ["r²SCAN+rVV10 single point with band energies (8 atoms, 196 k-points, bands at 50 k-points): 22 s on 4 vCPUs (AMD EPYC).", "r²SCAN+rVV10 single point with band energies, 8 runs (8 atoms, 196 k-points): from 11 s (bands at 105 k-points) to 45 s (bands at 1,560 k-points) on 16 vCPUs (AMD EPYC), summing to 2.4 min.", "BoltzTraP2, band interpolation and Boltzmann transport, 5 runs (8 atoms): from 6 s (6 bands, 252 irreducible k-points) to 27 s (6 bands, 1,560 irreducible k-points) on 4 vCPUs (AMD EPYC), summing to 56 s.", "Together these used 44 vCPU-minutes."]}}